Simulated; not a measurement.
{"title": "the first reaction of F₂ near the Ge–Ge back bond of (*Ge)(*Si)(*SiH)GeH, on Si₀.₅Ge₀.₅(100)-(2×1), with one H on each dimer atom, at site 5", "sort": "an etchant's first reaction at a bond", "process": "chemical etching, by neutral molecules or atoms in a vacuum, with no ions, light or solvent", "equation": "the surface + F₂(g) → F (on a further Si53) + F (on the site's own Ge54), with the surface's Si43–Ge54 and Ge46–Si53 parted, and Si43–Ge46 formed", "notation": "A star marks an atom that is bound to the rest of the solid, a dot a dangling bond, and (g) one molecule or atom in the gas.", "surface": "Si₀.₅Ge₀.₅(100)-(2×1), with one H on each dimer atom.", "molecules": ["F₂, fluorine"], "method": {"slab": "The slab was cut from the bulk crystal, with 7 atomic layers and an H-capped back. The lowest 2 layers and their H are held. For this record DFT relaxed all but the 32 held atoms of the slab's 80 (Ge₂₈Si₂₈H₂₄), in a periodic cell of 11.07 by 11.07 Å at 90° (1.22 nm²) that is 27.5 Å high. The cell's sides and the held atoms' places were set beforehand, with our DFT code, another plane-wave PAW code.", "dft": "Plane-wave PAW DFT in VASP 6.6.1, with a cutoff of 500 eV, a 2×2 mesh of k-points shifted from Γ by 0.5 and 0.5 of a step, Gaussian smearing of 0.01 eV and a dipole correction. Each gas is one molecule in a box, at the same cutoff. The PAW datasets are VASP's F_GW_new, Ge_GW, Ge_d, H_GW and Si, whose projectors are applied in real space on slabs. Of an element's two, the one with the d shell as valence is for its atoms in the bonds that the search named, those that leave, those bound to N, O or F before the step, and a gas's. Structures were converged on r²SCAN+rVV10's own forces, to 0.03 eV/Å unless a doubt says otherwise, by our optimiser, in which a learned potential only chooses the next point. Each energy is then a single point from a fresh start, with its total moment held at a whole number. Where a closed shell on a slab had orbitals that polarise easily, or a narrow gap, a start with opposed moments was tried too, and a triplet if that won, if the gap was narrow or, in r²SCAN+rVV10, if one atom had filled and empty levels close together. A molecule with a small gap was tried at other total moments. Other methods began from r²SCAN+rVV10's moments, and on a slab kept an open shell's total. The lowest state is given, and that search can miss a lower one. The values in HSE06-D3(BJ), rev-vdW-DF2 and RPBE are such single points on r²SCAN+rVV10's structures, and not those methods' own minima or saddles. RPBE has no dispersion term, so can put a state that dispersion binds, as it does a large adsorbed molecule, far too high. Short launches in RPBE start each run, seed its spins, and print the charges of r²SCAN+rVV10's orbitals, which they then hold still. Their energies and forces, of which VASP can warn, aren't used. HSE06's exact exchange is on VASP's coarser grid (PRECFOCK = Fast), which by an estimate puts about 1% of such cases off by 0.02 to 0.05 eV, or over 10% of a small value.", "search": "Paths were searched with the potential PET-MAD (PET-MAD-S 1.6, learned from r²SCAN without spin), with D3(BJ) added. From 3 choices of reacting atoms it relaxed 80 poses with the bonds half made, tried to climb from 16 of them to saddles, and drove the bonds from 10 other starts, and found 10 paths, repeats included. The choices were of these sorts: end on; side on. One of the lowest paths was then tried in DFT. A lower path, or another reaction altogether, may exist. Any barrier between the gas and the path's start wasn't searched for in DFT. Beside those counts, a second search from 40 new starts, with another learned potential, offered DFT no further path. Paths that begin after some other reaction were refused.", "zero_point_terms": "They are harmonic, from the vibrations of 8 atoms at and around the reacting bonds, with all the others held. DFT's are from central differences of 0.03 Å, which soften the turning of an X–H, so that a free H₂'s or HF's reads up to about 200i cm⁻¹. "}, "known_errors": ["Where 17 saddles from the same search were set against experiments, mostly for small molecules on silicon and metals, r²SCAN+rVV10's energy from the gas was off by 0.38 eV on average (70% of their mean size), and too low in 16. Against seven measured activation energies of eliminations from silanes, halodisilanes and germanes in the gas, r²SCAN+rVV10 with zero-point terms was off by 0.18 eV on average (8%), and missed our mark on the changes between like reactions (0.28 eV off, or about 100% of their mean size). On those molecules ωB97M-V (7%) and CCSD(T) (5%) met our marks. The highest step of one atom's removal didn't predict the measured activation energies of eight whole etches of Si and SiO₂, and missed our mark. Three of those, all by halogens or their atoms, had a stage for which no path to a stable product was found, and the other five were off by 0.8 eV on average (about 80%). These checks, and any counts of repeated searches, are from calculations in our DFT code, another code. The quickest 26 of 28 steps that were searched afresh in both codes had the same sort of outcome, though in one a search found only a part of the path. Their r²SCAN+rVV10 barriers and other energies differed by a mean 0.018 eV (under 2%), and by at most 0.05 eV but for two reaction energies (0.13 and 0.28 eV), whose searches probably found different products. The other 2 weren't compared.", "In a random 44 steps with a whole barrier, a harder search from another seed moved that by a mean 0.04 eV (3%), and lowered no highest saddle by over 0.05 eV, but in two it found only a barrier 0.3 or 0.5 eV (5 or 48%) higher. Of eight with a partial or stray path, it lowered one by 1.05 eV (75% of those barriers' mean). Of 11 with no barrier, it gave a saddle in one. ", "Energies are electronic ones, extrapolated to no smearing, with no zero-point, thermal or entropy terms and no spin–orbit coupling. They hold for this slab and coverage, and the slab's size wasn't varied for this case.", "Only this bond was searched, so the etchant may react more easily at another. "], "doubts": ["The alloy is one random arrangement, with each layer half Ge and every dimer Si–Ge, whereas Ge gathers at a real face.", "Some of these results are doubtful; see the notes after them."], "reacting_bonds": {"mechanism_searched": "A search for the cleavage of just this bond found no path from the whole etchant and surface. So this one asked only for one F–F bond's parting beside it, and the equation tells what followed.", "how_the_search_began": "end on", "bonds_to_break": ["F81–F82"], "pairs_that_the_search_drew_together": ["Ge54–F81"]}, "outcome": "No barrier was found along this path. DFT followed it downhill to the reacted state. It starts 0.17 eV below the reactants apart, with the gas's nearest atom 2.3 Å from one of the surface's.", "values": [{"quantity": "barrier from the path's start to its end", "definition": "No saddle was found, in r²SCAN+rVV10. The other methods didn't test that.", "eV": {"r²SCAN+rVV10": 0.0}}, {"quantity": "reaction energy", "definition": "The energy of the path's end less that of the reactants apart. It's negative where the step releases energy. The product is the minimum in which this path ends, and may not be the lowest.", "eV": {"r²SCAN+rVV10": -5.84, "HSE06-D3(BJ)": -5.57, "rev-vdW-DF2": -5.73, "RPBE": -5.33}, "agreement": "The slab's 3 methods with dispersion agree on the sign, and span 0.27 eV, or 5% of r²SCAN+rVV10's value. RPBE, without dispersion, has the same sign as r²SCAN+rVV10.", "zero_point_term_to_add_eV": {"r²SCAN+rVV10": 0.04}}], "states": {"about": "All of these are r²SCAN+rVV10's, unless a key names another method. An atom's number is its place in the cell, and a bonded neighbour is any atom within about 1.3 times the sum of the covalent radii, which at a saddle can be a mere contact. Energies count from the surface before the step, with any arriving gas far away. Stiff vibrations are the harmonic ones above 1300 cm⁻¹, of the atoms around the reacting bonds alone. A slab's gap and edges are those of the whole thin slab at its k-points, surface states and underside included, so they aren't the material's own. Those points omit Γ, so they can overstate even the slab's gap, and serve only to compare states. Where a molecule has no bound empty level, its LUMO is a state of its box. The dipole is the whole cell's, and is positive where its positive end is on top. Bader's charges are left out where their basins were doubtful, and on a slab with covalent bonds between like atoms, where their signs can mislead. Hirshfeld's are on another scale, and are usually several times smaller. ", "in_order": [{"state": "the surface before the step", "is": "a minimum", "stiff_vibrations_per_cm": [2058, 2155], "bonded_neighbours_Å": {"Ge54": "H78 1.54, Si43 2.40, Si55 2.46, Ge46 2.44"}, "hirshfeld_charges_e": {"Ge54": 0.06}, "gap_eV": {"r²SCAN+rVV10": 1.68, "HSE06-D3(BJ)": 2.07}, "band_edges_from_the_vacuum_eV": {"r²SCAN+rVV10": {"highest_filled": -5.06, "lowest_empty": -3.38}, "HSE06-D3(BJ)": {"highest_filled": -5.27, "lowest_empty": -3.2}}, "dipole_e_Å": 0.01}, {"state": "the arriving gas", "is": "a molecule of F₂", "lengths_Å": {"F81–F82": 1.4}, "bonded_neighbours_Å": {"F81": "F82 1.40", "F82": "F81 1.40"}, "hirshfeld_charges_e": {"F81": 0.0, "F82": 0.0}, "homo_lumo_gap_eV": {"r²SCAN+rVV10": 4.66, "HSE06-D3(BJ)": 7.13}}, {"state": "the path's start", "is": "no minimum, but the point from which DFT's free relaxation began, as the potential's search placed it", "energy_eV": -0.17, "lengths_Å": {"F81–F82": 1.48, "Ge54–F81": 3.35}}, {"state": "the path's end", "is": "a minimum", "energy_eV": -5.84, "lengths_Å": {"F81–F82": 3.18, "Ge54–F81": 1.78}, "stiff_vibrations_per_cm": [2069, 2158], "bonded_neighbours_Å": {"Ge54": "H78 1.54, F81 1.78, Si55 2.43, Ge46 2.44", "F81": "Ge54 1.78", "F82": "Si53 1.61"}, "hirshfeld_charges_e": {"Ge54": 0.24, "F81": -0.23, "F82": -0.19}, "gap_eV": {"r²SCAN+rVV10": 1.46, "HSE06-D3(BJ)": 1.84}, "dipole_e_Å": -0.28, "other_bonds_since_the_reactants": "Si43–Ge46 and Si53–F82 formed, and Si43–Ge54 and Ge46–Si53 parted"}]}, "structures": {"about": "Positions in Å of the reacting groups and the atoms that hold them, with the vacuum along +z. The minima and saddles are r²SCAN+rVV10's. The slab is periodic in its plane, so two bonded atoms may be printed a cell apart.", "the path's start": "Si43 4.08 9.78 13.86; Ge46 1.29 6.99 13.94; Si53 -0.53 6.05 15.16; Ge54 2.25 8.88 15.16; Si55 0.50 10.60 15.10; H78 2.66 8.53 16.61; F81 1.00 8.33 18.22; F82 0.32 8.13 19.52", "the path's end": "Si43 3.89 9.52 13.63; Ge46 2.06 7.73 13.91; Si53 -0.90 5.85 15.49; Ge54 1.48 8.87 15.99; Si55 0.22 10.79 15.18; H78 2.69 9.07 16.92; F81 0.27 8.09 17.04; F82 -1.23 5.29 16.96"}, "notes_on_the_results": {"doubts": ["By the path's end, Si43–Ge54 and Ge46–Si53 parted too. The search didn't ask for that, and the energies include it."]}, "run_times": ["search for the step's paths with the learned potential PET-MAD and D3(BJ), 2 runs (82 atoms): 420 to 4,699 s each on 16 vCPUs (AMD EPYC, Intel Xeon).", "starts for a second search with the learned potential PET-MAD and D3(BJ), 2 runs (82 atoms): 159 to 356 s each on 8 vCPUs (AMD EPYC, Intel Xeon).", "searches for saddles and their ends with a learned potential, and not DFT, 2 runs (82 atoms): 37 to 283 s each on one shared H100.", "search for the lowest product with the learned potential PET-MAD and D3(BJ) (82 atoms): 365 s on 16 vCPUs (AMD EPYC).", "r²SCAN+rVV10 relaxation in VASP, with the learned potential PET-MAD choosing the steps, 4 runs (80 to 82 atoms): 336 to 822 s each on 32 vCPUs (AMD EPYC).", "r²SCAN+rVV10 single point in VASP, after a rough start in RPBE, 6 runs (80 to 82 atoms): 281 to 9,464 s each on 32 vCPUs (AMD EPYC).", "r²SCAN+rVV10 relaxation of a molecule in VASP, with the learned potential PET-MAD choosing the steps (2 atoms): 123 s on 8 vCPUs (AMD EPYC).", "r²SCAN+rVV10 single point of a molecule in VASP, after a rough start in RPBE (2 atoms): 95 s on 8 vCPUs (AMD EPYC).", "rev-vdW-DF2 single point of a molecule in VASP, after a rough start in RPBE (2 atoms): 82 s on 8 vCPUs (AMD EPYC).", "RPBE single point of a molecule in VASP, after a rough start in RPBE (2 atoms): 48 s on 8 vCPUs (AMD EPYC).", "HSE06-D3(BJ) single point of a molecule in VASP, after a rough start in RPBE (2 atoms): 30 s on 8 vCPUs (AMD EPYC).", "rev-vdW-DF2 single point in VASP, after a rough start in RPBE, 4 runs (80 to 82 atoms): 249 to 513 s each on 16 vCPUs (AMD EPYC, Intel Xeon).", "RPBE single point in VASP, after a rough start in RPBE, 4 runs (80 to 82 atoms): 121 to 265 s each on 16 vCPUs (AMD EPYC, Intel Xeon).", "HSE06-D3(BJ) single point in VASP, after a rough start in RPBE, 4 runs (80 to 82 atoms): 519 to 1,582 s each on 32 vCPUs (AMD EPYC, Intel Xeon).", "r²SCAN+rVV10 force constants by finite differences in VASP, 4 runs (80 to 82 atoms): 3,723 to 5,615 s each on 32 vCPUs (AMD EPYC, Intel Xeon).", "r²SCAN+rVV10 force constants by finite differences in VASP (2 atoms): 323 s on 8 vCPUs (AMD EPYC).", "r²SCAN+rVV10 search for saddles and their ends in VASP, with the learned potential PET-MAD choosing the steps (82 atoms): 9,356 s on 32 vCPUs (AMD EPYC).", "search for open lines to the bond with the learned potential PET-MAD and D3(BJ) (82 atoms): 595 s on 16 vCPUs (AMD EPYC).", "r²SCAN+rVV10 search for a direct attack in VASP, with the learned potential PET-MAD choosing the steps (82 atoms): 6,721 s on 32 vCPUs (AMD EPYC).", "search for an intact product with the learned potential PET-MAD and D3(BJ) (82 atoms): 222 s on 16 vCPUs (AMD EPYC)."]}